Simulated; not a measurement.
{"material": "amorphous Hf₀.₈Al₀.₂O₁.₉ on Si", "family": "amorphous insulators on silicon, germanium and other cubic channels", "design": {"channel": "Si", "host": "Hf", "guest": "Al", "share": 0.2, "nitrogen": 0}, "what": "one cell of amorphous Hf₀.₈Al₀.₂O₁.₉", "formula": "Al8Hf32O76", "method": "Quenched from the melt with the learned potential PET-MAD, which also gave the vibrations, and relaxed with its cell in r²SCAN (our DFT code). The gap with vibrations is from one snapshot, so its difference from the gap at rest is noisy. A gap is at Γ. It passes over one filled level for every 20 anions, and up to as many empty ones that are spread over fewer than ten atoms. The optical permittivity is from r²SCAN in VASP.", "check_against_measurements": {"summary": "This method failed its check, against internal photoemission from one group on 12 channels and photoemission from seven groups on silicon. Between channels, a change in the insulator's conduction edge over the channel's valence edge was 0.68 eV off (root mean square), where 0.5 was allowed and predicting no change gives 0.70. A change of insulator was 0.69 eV off for electrons, against 0.64, and 0.87 for holes, against 0.92. Without silica, both were about twice as far off as predicting no change. Against internal photoemission, the conduction edges of insulators other than silica lay 0.5 eV too low on silicon, on average, and 0.5 eV too high on germanium. Barriers for holes were 0.7 eV too high on average, and Al₂O₃'s and HfO₂'s on silicon 0.9 to 2.3 eV too high. Nine of the alloy channels weren't compared, SiGe among them. The channel's gap, which the barrier for electrons subtracts, is unchecked, as are the density, the permittivity and the bonds.", "properties": {}}, "caveats": ["By our own rule, a cell is partly crystallised if its cations' strongest Bragg peak is over half a perfect crystal's. Glassy ones have 0.15 to 0.4 of it, and some lie between.", "The hybrid's gaps of these glasses can miss those of real films by about 2 eV either way. Silica's is 9.9 eV against a measured 8.9 (Afanas'ev and Stesmans, 2000)."], "quench_ps": 13.8, "partly_crystallised": false, "density_g_cm3": 7.997, "optical_permittivity_zz": 3.853, "gap_ev": {"r2scan": 4.643, "hse06": 5.745, "dielectric_dependent_pbe0": 6.592, "dielectric_dependent_pbe0_with_vibrations": 6.288}, "cations": {"Al": {"anions_around": 4.375, "median_bond_angstrom": 1.781}, "Hf": {"anions_around": 6.188, "median_bond_angstrom": 2.1}}, "largest_force_left_ev_angstrom": 0.053, "structure_from_learned_potential": {"lattice_angstrom": [[11.426, 0.0, 0.0], [0.0, 11.426, 0.0], [0.0, 0.0, 11.426]], "sites_fractional": [["O", 0.5649, 0.1254, 0.2133], ["O", 0.3854, 0.8643, 0.7424], ["O", 0.1839, 0.7209, 0.5774], ["O", 0.3489, 0.6294, 0.714], ["O", 0.9679, 0.3404, 0.5919], ["O", 0.2033, 0.8465, 0.3462], ["O", 0.2623, 0.7257, 0.9251], ["Hf", 0.9846, 0.5945, 0.8392], ["O", 0.5761, 0.5792, 0.2931], ["O", 0.9397, 0.4207, 0.3627], ["O", 0.0211, 0.0989, 0.7031], ["O", 0.8145, 0.9683, 0.4025], ["O", 0.157, 0.3055, 0.4556], ["O", 0.2785, 0.908, 0.1328], ["Hf", 0.8533, 0.291, 0.2906], ["O", 0.2074, 0.4895, 0.5962], ["Hf", 0.5038, 0.7186, 0.693], ["Hf", 0.2999, 0.385, 0.3729], ["O", 0.8038, 0.5909, 0.8132], ["O", 0.89, 0.9825, 0.8562], ["O", 0.8269, 0.8578, 0.0214], ["Hf", 0.6564, 0.8847, 0.9839], ["Hf", 0.9697, 0.0196, 0.332], ["Hf", 0.4569, 0.0063, 0.8192], ["Hf", 0.6222, 0.7483, 0.2544], ["O", 0.9207, 0.1741, 0.4298], ["Hf", 0.7377, 0.8455, 0.5116], ["O", 0.7804, 0.6704, 0.1835], ["O", 0.5926, 0.8508, 0.3967], ["Al", 0.197, 0.0349, 0.1114], ["Hf", 0.7627, 0.1161, 0.5148], ["Hf", 0.5293, 0.1873, 0.3774], ["O", 0.5622, 0.3176, 0.5237], ["O", 0.5901, 0.8587, 0.6204], ["O", 0.4301, 0.3842, 0.7222], ["O", 0.4397, 0.8015, 0.2335], ["Al", 0.1242, 0.5498, 0.2165], ["O", 0.6003, 0.6047, 0.5972], ["O", 0.181, 0.2568, 0.7212], ["O", 0.4343, 0.5653, 0.0545], ["Hf", 0.9712, 0.9295, 0.7087], ["O", 0.3894, 0.5156, 0.4652], ["Al", 0.1729, 0.8564, 0.4956], ["O", 0.229, 0.6543, 0.1675], ["O", 0.0007, 0.6851, 0.9831], ["Al", 0.9943, 0.706, 0.5875], ["O", 0.7471, 0.4943, 0.4677], ["O", 0.3119, 0.4097, 0.9291], ["O", 0.6419, 0.923, 0.1721], ["Hf", 0.4644, 0.9082, 0.4981], ["Hf", 0.0515, 0.466, 0.5016], ["Hf", 0.9246, 0.7469, 0.1212], ["Al", 0.2834, 0.7859, 0.2271], ["O", 0.5909, 0.0657, 0.4951], ["O", 0.1522, 0.5346, 0.8387], ["O", 0.4941, 0.1341, 0.7143], ["O", 0.1211, 0.4731, 0.0796], ["Hf", 0.3359, 0.2846, 0.058], ["O", 0.4907, 0.961, 0.9937], ["O", 0.1287, 0.0773, 0.2447], ["Hf", 0.5663, 0.4838, 0.4508], ["Hf", 0.2528, 0.0683, 0.3764], ["O", 0.569, 0.7198, 0.8553], ["O", 0.2927, 0.3672, 0.2008], ["O", 0.3305, 0.1181, 0.1302], ["O", 0.3498, 0.2127, 0.4075], ["Hf", 0.8453, 0.5763, 0.33], ["Al", 0.3055, 0.6164, 0.5594], ["O", 0.8311, 0.7352, 0.6156], ["O", 0.7602, 0.7212, 0.3887], ["O", 0.169, 0.5062, 0.356], ["O", 0.8513, 0.1012, 0.2056], ["O", 0.6464, 0.5096, 0.9988], ["Hf", 0.0652, 0.2069, 0.5692], ["O", 0.6741, 0.2682, 0.8725], ["Al", 0.5504, 0.6326, 0.9804], ["O", 0.0312, 0.7517, 0.7469], ["Hf", 0.7484, 0.4309, 0.8831], ["O", 0.2895, 0.9622, 0.5232], ["O", 0.6427, 0.9841, 0.8303], ["Hf", 0.918, 0.0196, 0.0345], ["O", 0.9721, 0.6247, 0.4532], ["O", 0.9753, 0.2869, 0.1695], ["O", 0.4063, 0.744, 0.5262], ["O", 0.922, 0.433, 0.9168], ["O", 0.9737, 0.9075, 0.1865], ["Hf", 0.2257, 0.7744, 0.769], ["O", 0.6971, 0.4254, 0.7149], ["O", 0.1515, 0.9381, 0.7728], ["Hf", 0.0231, 0.3266, 0.0172], ["O", 0.6011, 0.7405, 0.0722], ["Hf", 0.4505, 0.9738, 0.1661], ["O", 0.5025, 0.3678, 0.3168], ["O", 0.7405, 0.188, 0.6721], ["O", 0.7312, 0.0624, 0.0193], ["O", 0.3182, 0.0931, 0.8766], ["O", 0.1659, 0.2364, 0.9784], ["Hf", 0.1532, 0.1116, 0.8404], ["Hf", 0.5703, 0.2877, 0.6982], ["Hf", 0.7632, 0.1171, 0.8356], ["Hf", 0.7777, 0.562, 0.6329], ["O", 0.0935, 0.023, 0.9978], ["Al", 0.7007, 0.0678, 0.1736], ["O", 0.5032, 0.3153, 0.074], ["O", 0.9897, 0.6192, 0.2267], ["O", 0.021, 0.8582, 0.54], ["O", 0.7091, 0.2153, 0.3703], ["O", 0.4208, 0.0124, 0.3455], ["O", 0.82, 0.9764, 0.6214], ["Hf", 0.2643, 0.4129, 0.7512], ["Hf", 0.2609, 0.5699, 0.0016], ["O", 0.7417, 0.4111, 0.2179], ["O", 0.9169, 0.1862, 0.9452], ["Hf", 0.5737, 0.4434, 0.161], ["O", 0.9687, 0.5567, 0.6534], ["O", 0.0975, 0.0528, 0.4621]]}, "structure_after_r2scan": {"lattice_angstrom": [[11.313, -0.251, -0.249], [-0.251, 11.444, -0.124], [-0.249, -0.124, 11.469]], "sites_fractional": [["O", 0.5659, 0.1246, 0.2106], ["O", 0.3898, 0.8621, 0.7489], ["O", 0.1866, 0.7178, 0.5845], ["O", 0.3582, 0.6265, 0.7163], ["O", 0.9758, 0.3361, 0.595], ["O", 0.2052, 0.8431, 0.3529], ["O", 0.2843, 0.724, 0.9358], ["Hf", 0.9886, 0.5932, 0.8425], ["O", 0.5737, 0.5805, 0.295], ["O", 0.9324, 0.4233, 0.3659], ["O", 0.0332, 0.0938, 0.7034], ["O", 0.8159, 0.9699, 0.404], ["O", 0.1582, 0.3089, 0.4565], ["O", 0.2676, 0.9024, 0.1395], ["Hf", 0.8484, 0.2926, 0.2869], ["O", 0.2079, 0.4921, 0.5989], ["Hf", 0.5106, 0.7264, 0.6926], ["Hf", 0.2936, 0.3807, 0.3597], ["O", 0.8059, 0.5931, 0.8149], ["O", 0.8855, 0.98, 0.852], ["O", 0.8177, 0.8496, 0.0119], ["Hf", 0.6441, 0.8777, 0.9803], ["Hf", 0.9656, 0.0274, 0.3304], ["Hf", 0.4495, 0.0146, 0.8223], ["Hf", 0.6198, 0.7498, 0.2549], ["O", 0.9242, 0.1783, 0.4255], ["Hf", 0.7439, 0.8459, 0.5133], ["O", 0.7728, 0.6705, 0.1824], ["O", 0.5942, 0.8493, 0.3994], ["Al", 0.1907, 0.0278, 0.1155], ["Hf", 0.7691, 0.1202, 0.5124], ["Hf", 0.5275, 0.189, 0.3732], ["O", 0.5543, 0.3189, 0.5195], ["O", 0.5987, 0.8633, 0.6202], ["O", 0.4387, 0.3836, 0.7284], ["O", 0.4372, 0.8022, 0.2344], ["Al", 0.1161, 0.5502, 0.2135], ["O", 0.6019, 0.6103, 0.5997], ["O", 0.1925, 0.2594, 0.721], ["O", 0.4401, 0.5565, 0.0598], ["Hf", 0.9746, 0.9252, 0.712], ["O", 0.3855, 0.5139, 0.4634], ["Al", 0.1806, 0.851, 0.5031], ["O", 0.2307, 0.6496, 0.1725], ["O", 0.001, 0.6873, 0.9866], ["Al", 0.0024, 0.7049, 0.5919], ["O", 0.7442, 0.5004, 0.4686], ["O", 0.3071, 0.4095, 0.9288], ["O", 0.6392, 0.9221, 0.1722], ["Hf", 0.4719, 0.9138, 0.4977], ["Hf", 0.0507, 0.4647, 0.5025], ["Hf", 0.9165, 0.7461, 0.1185], ["Al", 0.2807, 0.7844, 0.2338], ["O", 0.5939, 0.0699, 0.4921], ["O", 0.1606, 0.548, 0.8376], ["O", 0.4837, 0.1271, 0.7018], ["O", 0.1139, 0.4767, 0.0741], ["Hf", 0.3363, 0.2712, 0.0445], ["O", 0.4818, 0.9578, 0.9935], ["O", 0.1267, 0.0737, 0.2454], ["Hf", 0.5621, 0.4852, 0.4485], ["Hf", 0.2531, 0.0593, 0.3774], ["O", 0.5757, 0.7223, 0.8598], ["O", 0.2892, 0.3568, 0.1873], ["O", 0.3275, 0.1119, 0.1293], ["O", 0.3457, 0.2115, 0.3993], ["Hf", 0.8416, 0.5782, 0.3293], ["Al", 0.3075, 0.6154, 0.5606], ["O", 0.8405, 0.7409, 0.6205], ["O", 0.7656, 0.725, 0.3874], ["O", 0.1638, 0.4995, 0.349], ["O", 0.8474, 0.1055, 0.2067], ["O", 0.6458, 0.5088, 0.9933], ["Hf", 0.0764, 0.2087, 0.5716], ["O", 0.6701, 0.2651, 0.8652], ["Al", 0.5506, 0.6275, 0.9785], ["O", 0.039, 0.751, 0.7548], ["Hf", 0.7444, 0.4322, 0.8782], ["O", 0.2969, 0.9635, 0.5274], ["O", 0.6286, 0.9849, 0.8288], ["Hf", 0.9122, 0.0139, 0.0293], ["O", 0.9775, 0.6261, 0.4553], ["O", 0.9723, 0.2947, 0.1699], ["O", 0.4064, 0.7462, 0.5305], ["O", 0.9203, 0.4294, 0.9106], ["O", 0.9642, 0.9095, 0.1829], ["Hf", 0.2322, 0.7667, 0.7809], ["O", 0.697, 0.4234, 0.7086], ["O", 0.1676, 0.9383, 0.7872], ["Hf", 0.0162, 0.3245, 0.0165], ["O", 0.5903, 0.7393, 0.075], ["Hf", 0.4467, 0.9713, 0.1643], ["O", 0.5009, 0.3673, 0.3113], ["O", 0.7395, 0.1858, 0.6704], ["O", 0.7273, 0.0551, 0.0163], ["O", 0.3323, 0.1257, 0.8905], ["O", 0.1553, 0.2385, 0.974], ["Hf", 0.161, 0.1143, 0.8413], ["Hf", 0.5675, 0.2818, 0.69], ["Hf", 0.7591, 0.1157, 0.8323], ["Hf", 0.7774, 0.5659, 0.6354], ["O", 0.0894, 0.0248, 0.9964], ["Al", 0.6972, 0.0667, 0.167], ["O", 0.505, 0.3103, 0.0687], ["O", 0.9844, 0.6208, 0.2248], ["O", 0.0316, 0.8585, 0.5507], ["O", 0.7089, 0.2245, 0.3769], ["O", 0.4224, 0.0127, 0.345], ["O", 0.8279, 0.9811, 0.6201], ["Hf", 0.2748, 0.4209, 0.752], ["Hf", 0.2633, 0.5675, 0.0079], ["O", 0.7404, 0.4162, 0.2173], ["O", 0.9053, 0.1833, 0.946], ["Hf", 0.5692, 0.4455, 0.1576], ["O", 0.9673, 0.5564, 0.6545], ["O", 0.0991, 0.056, 0.4621]]}, "run_times": ["r²SCAN and HSE06 on the channel's crystal in our DFT code (8 atoms): 26 s on 16 vCPUs (Intel Xeon).", "melt, quench and vibrations of the glass with PET-MAD, 6 runs (116 atoms): 1,861 to 2,797 s each on 4 vCPUs (AMD EPYC).", "r²SCAN relaxation of the glass in our DFT code, 6 runs (116 atoms): 190 to 754 s each on 16 vCPUs (AMD EPYC, Intel Xeon).", "levels of the glass in our DFT code, once with HSE06 and twice with dielectric-dependent PBE0, 6 runs (116 atoms): 586 to 992 s each on 16 vCPUs (AMD EPYC, Intel Xeon).", "melt and quench of the insulator on the channel with PET-MAD, 10 runs (220 atoms): 647 to 1,498 s each on 16 vCPUs (AMD EPYC, Intel Xeon).", "r²SCAN relaxation of the stack in our DFT code, 10 runs (220 atoms): 122 to 274 s each on 16 vCPUs (AMD EPYC, Intel Xeon)."]}